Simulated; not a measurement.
{"formula": "Ba2Ge5N8", "space_group": "Pmn2_1", "property": "Seebeck coefficient against doping and temperature", "of": {"carriers": "electrons"}, "method": {"name": "Boltzmann equation at a constant relaxation time, on r²SCAN's bands with spin–orbit coupling", "program": "The DFT code and BoltzTraP2 26.3.1", "known_error": "In our only tests with gaps over 1 eV in r²SCAN, on three oxides and TiCoSb, whose gaps reach 2.2 eV, it fell short of all 14 measured coefficients, typically by a third. Our checks add no k-points between the lines that a note describes, so a value can occasionally be off by several times what they show, above all where many bands cross near an edge, as in a supercell."}, "notes": ["Each mass is that of one parabolic band with as many electrons and the same conductivity or Seebeck coefficient.", "The values without an axis are for grains of all orientations side by side.", "While one sign of carrier conducts, the coefficient depends on how the relaxation time changes with energy, and not on its length. The second set of values has scattering in proportion to the density of states, which in doped crystals missed measurements by more, nearly always falling short, and sometimes had the wrong sign.", "Doping only moves the Fermi level in the static crystal's bands, which is crude at 10²¹ per cm³. Phonon drag and polarons are left out, and whether the crystal can be so doped or so heated isn't calculated.", "The remaining notes are on the crystal's structure and ground state.", "The gap in r²SCAN is typically 20 to 30% too narrow, by our tests."], "caution": "Some of these results are doubtful; see the notes after them.", "structure": {"cell": {"a": 6.069, "b": 7.225, "c": 9.898}, "sites": [["Ba", "2a", 0, 0.1204, 0], ["Ba", "2a", 0, 0.1376, 0.3655], ["Ge", "2a", 0, 0.5821, 0.907], ["Ge", "2a", 0, 0.6001, 0.4687], ["Ge", "2a", 0, 0.9463, 0.6901], ["Ge", "4b", 0.2472, 0.6671, 0.1862], ["N", "2a", 0, 0.4135, 0.5964], ["N", "2a", 0, 0.5679, 0.0975], ["N", "2a", 0, 0.8162, 0.8509], ["N", "2a", 0, 0.8343, 0.5243], ["N", "4b", 0.2464, 0.9156, 0.1975], ["N", "4b", 0.2479, 0.5538, 0.358]], "relaxed_in": "r²SCAN", "starting_structure": "a guess, made by putting other elements into another crystal's structure, and relaxing or resizing it with learned potentials"}, "values": {"net_doping_per_cm3": [1e+18, 1e+19, 1e+20, 1e+21], "seebeck_coefficient_microvolt_per_K": {"300 K": [-335, -153, -43, null], "600 K": [-426, -234, -83, null], "900 K": [-482, -288, -121, null]}, "seebeck_coefficient_with_scattering_by_density_of_states_microvolt_per_K": {"300 K": [-288, null, -20, null], "600 K": [-374, -184, -42, null], "900 K": [-424, -230, -65, null]}, "seebeck_coefficient_by_axis_microvolt_per_K": {"a": {"300 K": [-336, -154, -44, null], "600 K": [-427, -236, -86, null], "900 K": [-485, -291, -126, null]}, "b": {"300 K": [null, -152, -39, null], "600 K": [-422, -230, -74, null], "900 K": [-472, -277, -102, null]}, "c": {"300 K": [-335, -154, -44, null], "600 K": [-428, -236, -86, null], "900 K": [-486, -292, -128, null]}}, "conductivity_over_relaxation_time_1e18_per_ohm_m_s": {"300 K": [0.095, 0.93, 8.1, null], "600 K": [0.09, 0.89, 7.8, null], "900 K": [0.084, 0.83, 7.4, null]}, "conductivity_over_relaxation_time_by_axis_1e18_per_ohm_m_s": {"a": {"300 K": [0.11, 1.0, 9.1, null], "600 K": [0.1, 0.99, 8.9, null], "900 K": [0.095, 0.94, 8.5, null]}, "b": {"300 K": [null, 0.71, 5.7, null], "600 K": [0.067, 0.66, 5.5, null], "900 K": [0.061, 0.6, 5.0, null]}, "c": {"300 K": [0.11, 1.1, 9.3, null], "600 K": [0.1, 1.0, 9.1, null], "900 K": [0.097, 0.96, 8.8, null]}}, "fermi_level_above_the_conduction_band_bottom_eV": {"300 K": [-0.03, 0.04, 0.24, null], "600 K": [-0.13, 0.01, 0.23, null], "900 K": [-0.24, -0.05, 0.21, null]}, "conductivity_mass_in_electron_masses": {"300 K": [0.3, 0.3, 0.35, null], "600 K": [0.31, 0.32, 0.36, null], "900 K": [0.33, 0.34, 0.38, null]}, "seebeck_mass_in_electron_masses": {"300 K": [0.29, 0.29, 0.31, null], "600 K": [0.3, 0.3, 0.31, null], "900 K": [0.31, 0.31, 0.33, null]}, "highest_power_factor_over_relaxation_time_1e10_W_per_m_K2_s": {"300 K": 2.2, "600 K": 6.0, "900 K": 11}, "doping_at_that_power_factor_per_cm3": {"300 K": 1e+19, "600 K": 4e+19, "900 K": 4e+20}, "seebeck_coefficient_at_that_power_factor_microvolt_per_K": {"300 K": -135, "600 K": -134, "900 K": -69}, "with_a_coefficient_of_at_least_100_microvolt_per_K": {"highest_power_factor_over_relaxation_time_1e10_W_per_m_K2_s": {"900 K": 11}, "doping_at_that_power_factor_per_cm3": {"900 K": 8e+19}, "seebeck_coefficient_at_that_power_factor_microvolt_per_K": {"900 K": -132}}, "gap_of_these_bands_eV": 2.55}, "ground_state": {"method": "r²SCAN", "program": "dft", "energy_above_hull_meV_per_atom": 0, "magnetic_order": "none"}, "notes_on_the_results": {"notes": ["The bands have a gap of 2.55 eV, against a gap of 2.55 eV without spin–orbit coupling.", "Within 0.3 eV of their bottom, the conduction bands have minima at Γ (one valley).", "The sums count the calculated bands' states within 1.2 eV of the band edges, with BoltzTraP2's limit on the Fermi function's argument (fd._FD_XMAX) set to 60. For the second set, our script finds the mean squared velocity at each energy in bins of 0.005 meV, on up to eight randomly shifted k-meshes.", "BoltzTraP2 interpolated the bands from 337 k-points that symmetry leaves distinct, and misses further points near the edges by about 1 meV. The crystal's lattice planes lie up to 9.9 Å apart, so each k-point near a band edge was put on a line of 12 across the zone, at right angles to those planes. As a check, the sums were repeated with lines of half as many, and with a Fourier series that is smoother from one line to the next, each time with other random shifts. That changes the given tables of Seebeck coefficients and conductivities by 4% or less, with a coefficient's size taken as at least 86 μV/K and at most 500. Any that it changes by over 5%, or doesn't give, is null, as is an axis's coefficient wherever its conductivity is. So is any mass or power factor that rests on one, or itself changes by over 10%, or whose best doping isn't settled.", "A Seebeck coefficient is also null where the Fermi level would lie over 0.5 eV beyond the gap, which wasn't calculated.", "The highest power factor is sought among the dopings of 10¹⁷ to 10²¹ per cm³ that give the coefficient the carriers' own sign, and leave the Fermi level within 0.5 eV of the gap. At 900 K it is still rising at one of those limits. At 900 K its coefficient is under 100 μV/K in size, so the carriers' own conduction of heat would leave a poor thermoelectric."]}, "run_times": {"this_property": ["r²SCAN+SOC single point with band energies, 4 runs (30 atoms, 24 k-points): from 3.2 min (bands at 24 k-points) to 6.5 min (bands at 79 k-points) on 16 vCPUs (Intel Xeon), summing to 20 min.", "r²SCAN+SOC single point with band energies (30 atoms, 24 k-points, bands at 111 k-points): 9.0 min on 16 vCPUs (Intel Xeon).", "BoltzTraP2, band interpolation and Boltzmann transport, 3 runs (30 atoms, 32 bands): from 20 s (337 irreducible k-points) to 24 s (268 irreducible k-points) on 4 vCPUs (AMD EPYC), summing to 66 s.", "BoltzTraP2, band interpolation and search for valleys (30 atoms, 32 bands, 232 irreducible k-points): 2 s on 4 vCPUs (Intel Xeon).", "Together these used 7.9 vCPU-hours."]}}